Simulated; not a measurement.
{"formula": "Hf2MoFe3", "space_group": "R-3m", "property": "orbital make-up of the electronic states", "method": {"name": "r²SCAN, with Löwdin's projections of the states", "program": "our DFT code", "known_error": "In our tests on 61 crystals, our DFT code and VASP agreed within 0.05 eV on a centre and 1 point on a share nine times in ten, but another choice of orbitals often changes a share by 10 to 60% of itself, and typically moves a centre by 0.1 eV, or by 0.3 for an early metal's d and 0.7 for a metal's p."}, "notes": ["Our DFT code projects the states on free atoms' orbitals, made orthogonal by Löwdin's method, and our own script averages over energy, so counts and shares are approximate.", "A shell's centre is the mean energy of the middle 80% of its filled states, over all its element's atoms, and its marks are the means around their 10% and 90% points. Its count includes its share of the bonds, so a formally empty shell has one too.", "Energies are from the Fermi level, and states are counted down to −12 eV, or −17 for Hf 5d and Mo 4d. A shell may have gaps between its marks, so its centre is a mean and needn't be a level. Weight in a distant band can pull a mark far out, and the centre too.", "Densities of states are of both spins, and are converged to about 5%, except beside narrow peaks and in dips. Those at the Fermi level are averaged over about 0.1 eV, so beside a steep edge they take in its tail.", "The rest of the states lies in shells that aren't named, such as most elements' outer s, or in no orbital, as between the atoms. Most metals' empty p shells aren't projected on, so their neighbours' counts and shares take in part of that weight.", "These states are calculated without spin–orbit coupling, which would split Hf 5d.", "The remaining notes are on the crystal's structure and ground state.", "r²SCAN puts the magnetic metals Cr, Fe and Co too low in energy beside many of their compounds, so one that has been made can seem unstable, most of all where that element is among its competing phases.", "r²SCAN can give a metal moments that are too large, or that the real one lacks, and can choose the wrong order."], "structure": {"cell": {"a": 5.05, "c": 12.481}, "sites": [["Hf", "6c", 0, 0, 0.376], ["Mo", "3a", 0, 0, 0], ["Fe", "9d", 0.5, 0, 0.5]], "relaxed_in": "r²SCAN", "starting_structure": "a calculated one from the Alexandria database"}, "values": {"filled_shells": {"Hf 5d": {"electrons_per_atom": 3.1, "centre_eV": -2.16, "lower_mark_eV": -4.5, "upper_mark_eV": -0.5}, "Mo 4d": {"electrons_per_atom": 5.5, "centre_eV": -2.48, "lower_mark_eV": -4.5, "upper_mark_eV": -0.9}, "Fe 3d": {"electrons_per_atom": 6.7, "centre_eV": -2.65, "lower_mark_eV": -4.3, "upper_mark_eV": -1.0}}, "states_at_the_fermi_level_per_eV_per_atom": 0.67, "mean_states_per_eV_per_atom_in_ranges_from_the_fermi_level": {"−1.5 to 0 eV": 1.03, "−0.3 to 0 eV": 0.6, "0 to 0.3 eV": 0.69, "0 to 1.5 eV": 1.01}, "shares_at_the_fermi_level_percent": {"Fe 3d": 36, "Hf 5d": 35, "Mo 4d": 14, "the rest": 15}, "states_at_the_fermi_level_per_eV_per_atom_of_its_element": {"Hf 5d": 0.7, "Mo 4d": 0.56, "Fe 3d": 0.49}}, "ground_state": {"method": "r²SCAN", "program": "our DFT code", "energy_above_hull_meV_per_atom": 87, "magnetic_order": "antiferromagnetic"}, "notes_on_the_results": {"notes": ["Within 1.5 eV of the Fermi level the density of states, per eV and atom and averaged over about 0.1 eV, is highest (1.79) at −1.25 eV. Within 1.5 eV of the Fermi level it is lowest (0.46) at −0.30 eV."]}, "run_times": {"this_property": ["Our DFT code, r²SCAN single point with density of states (12 atoms, 8×8×8 k-mesh, 15×15×15 k-mesh for the density of states, spin-polarised): 90 s on 16 vCPUs (Intel Xeon)."]}}